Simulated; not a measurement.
{"film": "amorphous In–Ga–Zn oxide (In:Ga:Zn = 2:1:1)", "defect": "none", "method": "Plane-wave PAW DFT in VASP 6.6.1, with the potentials In_d, Ga_d_GW, Zn, O and H, at 450 eV, in a periodic amorphous cell of about 72 metal atoms, made self-consistent at the one k-point (¼, ¼, ¼). Each run begins with a rough one in PBEsol, which in a charged cell gives a BRMIX warning, as it starts from neutral atoms. Every run is a single point at a structure that r²SCAN relaxed in our DFT code, in a cell that a learned potential had quenched. r²SCAN and LAK are meta-GGAs, and HSE06 is a screened hybrid. A shift is a core electron's binding energy, as XPS sees it, less its element's mean in the perfect cell. An initial-state shift has no hole, and is that of the depth of r²SCAN's 1s level, for the metals too. A shift with the hole comes from the cost in total energy of taking an electron from one atom's O 1s, In 3d, Ga 2p or Zn 2p shell and out of the cell, while the valence electrons relax, without spin, and the atoms and the other core electrons are held. That cost less the 1s level's depth is set against its mean over eight O, or two atoms of that metal, drawn at random from the perfect cell, and the difference is added to the initial-state shift. So a cell's drawn atoms of one element have the same mean shift in every method, and the methods' agreement on the metals is partly by construction. The crystals were relaxed in r²SCAN in VASP, and then run likewise. In, Ga and Zn count as bonded to O within 2.65, 2.35 and 2.5 Å, and to H within 2.45, 2.2 and 2.25, and H to O within 1.3.", "film's_making": "The film is modelled by 8 cubic, periodic and stoichiometric cells of 171 atoms, with no surface and no hydrogen of their own. A learned potential cooled each from a melt, at 10 K/ps from 1,900 to 700 K, at no pressure. r²SCAN relaxed the cells to zero pressure, though a cube keeps a shear stress of about 1 GPa, and aged them: it put a vacancy (neutral, and +2) or a proton at each O, or a hydride beside each metal atom, relaxed, undid that and relaxed again, and kept any form that was over 0.04 eV lower with no O–O or metal–metal bond. A wider search can still find lower ones. A sputtered or ALD film isn't made so, and its structure may differ.", "known_errors": "An initial-state shift can have the wrong sign beside a defect: in our first 450 or so defects, r²SCAN's hole added 0.4 to 1.0 eV at a hydroxyl, and took 0.3 to 1.0 eV from a metal with trapped electrons, 0.2 ± 0.1 from a hydride's metal and 0.1 ± 0.2 from an O beside a vacancy. Beside a charged defect that was alone, with no free carriers, the shifts would be roughly 0.2 eV higher for each positive charge and lower for each negative one, which can be 100% of them, and that isn't added. The few drawn atoms leave the zero of the shifts with a hole unsure by about 0.04 eV, or 8% of a shift of 0.5 eV. In five defects' cells, a cutoff of 600 eV or four k-points moved r²SCAN's shifts by at most 0.01 eV, or 2% of their mean size. Between gases, such shifts were within about 5% of those of PySCF with all electrons, though each metal had only two or three gases. No larger cell was tried, and no second code has repeated a film.", "lab_check": "Against hydroxyls' measured O 1s shifts in eight crystalline hydroxides and oxyhydroxides, r²SCAN's were 14% (0.16 eV) off on average, mostly too small, which passes our bar of 25%. LAK's and HSE06's were 12% off. In amorphous InGaZnO₄, ZnGa₂O₄ and ZnAl₂O₄, seven separations of O 1s from a metal's line, less the same in that metal's own oxide, were 92% (0.23 eV) off in r²SCAN, which misses that bar, though the sources themselves scatter by 0.1 to 0.3 eV. The shifts of metal–metal bonds in GaSe and InSe had the right sign and were 33% too small, but are too few for a test. No shift at a vacancy or a hydride was checked.", "series": "XPS shifts: perfect cells of amorphous In–Ga–Zn oxide (In:Ga:Zn = 2:1:1)", "cell": {"name": "cell 6", "atoms": "In36 Ga18 Zn18 O99", "side_Å": 13.0, "film's_density_g/cm³": 6.1}, "atoms": [{"line": "In 3d of atom 13", "neighbours": "O at 2.03, 2.04, 2.14, 2.24 and 2.34 Å; nearest metal Ga at 3.03 Å", "initial-state_shift_in_r²SCAN_eV": 0.0, "shift_with_the_hole_eV": {"r²SCAN": -0.01, "LAK": -0.01, "HSE06": 0.01}}, {"line": "In 3d of atom 23", "neighbours": "O at 2.10, 2.11, 2.16, 2.24, 2.24 and 2.42 Å; nearest metal Zn at 3.26 Å", "initial-state_shift_in_r²SCAN_eV": -0.37, "shift_with_the_hole_eV": {"r²SCAN": -0.36, "LAK": -0.35, "HSE06": -0.38}}, {"line": "Ga 2p of atom 37", "neighbours": "O at 1.83, 1.84, 1.89, 2.02 and 2.25 Å; nearest metal Zn at 2.96 Å", "initial-state_shift_in_r²SCAN_eV": -0.22, "shift_with_the_hole_eV": {"r²SCAN": -0.25, "LAK": -0.25, "HSE06": -0.27}}, {"line": "Ga 2p of atom 39", "neighbours": "O at 1.84, 1.88, 1.88 and 1.93 Å; nearest metal In at 3.16 Å", "initial-state_shift_in_r²SCAN_eV": 0.13, "shift_with_the_hole_eV": {"r²SCAN": 0.16, "LAK": 0.16, "HSE06": 0.18}}, {"line": "Zn 2p of atom 56", "neighbours": "O at 1.92, 1.98, 1.99 and 2.06 Å; nearest metal Zn at 2.71 Å", "initial-state_shift_in_r²SCAN_eV": -0.02, "shift_with_the_hole_eV": {"r²SCAN": -0.02, "LAK": -0.01, "HSE06": -0.04}}, {"line": "Zn 2p of atom 64", "neighbours": "O at 1.84, 1.89 and 1.96 Å; nearest metal Ga at 3.03 Å", "initial-state_shift_in_r²SCAN_eV": 0.46, "shift_with_the_hole_eV": {"r²SCAN": 0.45, "LAK": 0.45, "HSE06": 0.47}}, {"line": "O 1s of atom 79", "neighbours_(and_how_many_O_each_metal_has)": "In at 2.05 Å (5 O), In at 2.12 Å (5 O), In at 2.13 Å (6 O)", "initial-state_shift_in_r²SCAN_eV": -0.16, "shift_with_the_hole_eV": {"r²SCAN": -0.28, "LAK": -0.31, "HSE06": -0.26}}, {"line": "O 1s of atom 85", "neighbours_(and_how_many_O_each_metal_has)": "In at 2.03 Å (5 O), In at 2.10 Å (6 O), In at 2.12 Å (6 O)", "initial-state_shift_in_r²SCAN_eV": -0.52, "shift_with_the_hole_eV": {"r²SCAN": -0.58, "LAK": -0.59, "HSE06": -0.58}}, {"line": "O 1s of atom 89", "neighbours_(and_how_many_O_each_metal_has)": "Ga at 1.89 Å (4 O), Zn at 2.02 Å (4 O), In at 2.27 Å (6 O), In at 2.35 Å (6 O)", "initial-state_shift_in_r²SCAN_eV": 0.05, "shift_with_the_hole_eV": {"r²SCAN": 0.01, "LAK": 0.0, "HSE06": 0.01}}, {"line": "O 1s of atom 107", "neighbours_(and_how_many_O_each_metal_has)": "Ga at 1.83 Å (4 O), Ga at 1.91 Å (5 O), In at 2.07 Å (6 O)", "initial-state_shift_in_r²SCAN_eV": 0.29, "shift_with_the_hole_eV": {"r²SCAN": 0.46, "LAK": 0.47, "HSE06": 0.48}}, {"line": "O 1s of atom 129", "neighbours_(and_how_many_O_each_metal_has)": "Ga at 1.83 Å (4 O), Zn at 2.05 Å (4 O), In at 2.10 Å (6 O), Ga at 2.25 Å (5 O)", "initial-state_shift_in_r²SCAN_eV": -0.13, "shift_with_the_hole_eV": {"r²SCAN": 0.0, "LAK": -0.02, "HSE06": 0.0}}, {"line": "O 1s of atom 135", "neighbours_(and_how_many_O_each_metal_has)": "Zn at 1.99 Å (4 O), Zn at 2.02 Å (5 O), Zn at 2.06 Å (4 O), In at 2.22 Å (6 O)", "initial-state_shift_in_r²SCAN_eV": 0.17, "shift_with_the_hole_eV": {"r²SCAN": -0.03, "LAK": -0.04, "HSE06": -0.05}}, {"line": "O 1s of atom 154", "neighbours_(and_how_many_O_each_metal_has)": "Ga at 1.86 Å (4 O), Zn at 1.92 Å (4 O), In at 2.14 Å (6 O)", "initial-state_shift_in_r²SCAN_eV": -0.13, "shift_with_the_hole_eV": {"r²SCAN": -0.07, "LAK": -0.05, "HSE06": -0.09}}, {"line": "O 1s of atom 163", "neighbours_(and_how_many_O_each_metal_has)": "Ga at 1.86 Å (4 O), Ga at 1.98 Å (5 O), In at 2.19 Å (6 O)", "initial-state_shift_in_r²SCAN_eV": 0.06, "shift_with_the_hole_eV": {"r²SCAN": 0.12, "LAK": 0.17, "HSE06": 0.12}}], "initial-state_shifts_of_all_its_atoms_in_r²SCAN_eV": {"In": {"atoms": 36, "standard_deviation": 0.29, "least": -0.73, "most": 0.46, "mean_by_neighbours,_where_three_or_more_have_them": {"the 14 with 5 O": -0.03, "the 21 with 6 O": 0.01}}, "Ga": {"atoms": 18, "standard_deviation": 0.19, "least": -0.39, "most": 0.33, "mean_by_neighbours,_where_three_or_more_have_them": {"the 13 with 4 O": 0.01, "the 5 with 5 O": -0.02}}, "Zn": {"atoms": 18, "standard_deviation": 0.3, "least": -0.65, "most": 0.51, "mean_by_neighbours,_where_three_or_more_have_them": {"the 13 with 4 O": 0.01, "the 4 with 5 O": -0.16}}, "O": {"atoms": 99, "standard_deviation": 0.32, "least": -0.91, "most": 0.85, "mean_by_neighbours,_where_three_or_more_have_them": {"the 3 with Ga2Zn": 0.38, "the 15 with In2Ga": -0.15, "the 13 with In2GaZn": 0.05, "the 4 with In2Zn": -0.17, "the 6 with In2Zn2": 0.28, "the 7 with In3": -0.43, "the 11 with In3Ga": 0.19, "the 10 with In3Zn": 0.11, "the 4 with In4": -0.19, "the 8 with InGa2": 0.11, "the 3 with InGa2Zn": 0.28, "the 4 with InGaZn": -0.18, "the 4 with InGaZn2": 0.08, "the 4 with InZn3": 0.03}}}, "mean_binding_energy_of_O_1s_less_a_metal_line's,_less_the_same_in_its_crystalline_oxide_eV": {"In 3d, against In₂O₃": {"r²SCAN": 0.09, "LAK": 0.11, "HSE06": 0.07}, "Ga 2p, against β-Ga₂O₃": {"r²SCAN": -0.34, "LAK": -0.34, "HSE06": -0.34}, "Zn 2p, against ZnO": {"r²SCAN": -0.5, "LAK": -0.48, "HSE06": -0.48}}, "mean_seconds_for_one_hole_on_16_vCPUs,_with_the_last_two_starting_from_r²SCAN's_orbitals": {"the start in PBEsol": 217, "r²SCAN": 364, "LAK": 540, "HSE06": 2477}, "run_times": ["r²SCAN ground state, with core levels and field gradients, in VASP (171 atoms): 719 s on 16 vCPUs (AMD EPYC).", "single points with a core hole in r²SCAN, then LAK, then HSE06, in VASP, 14 runs (171 atoms): 2,654 to 5,122 s each on 16 vCPUs (AMD EPYC, Intel Xeon).", "LAK ground state, with core levels and field gradients, in VASP (171 atoms): 664 s on 16 vCPUs (AMD EPYC).", "HSE06 ground state, with core levels and field gradients, in VASP (171 atoms): 2,388 s on 16 vCPUs (AMD EPYC)."]}